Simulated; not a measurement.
{"formula": "Y3Mg2Zn", "space_group": "P4/mmm", "property": "optical response and colour of a metal", "method": {"name": "r²SCAN", "program": "dft", "known_error": "In our tests on 21 metals, its reflectance near 633 nm missed the measured one by 4 percentage points in the median, but by 19 to 28 in copper, TiN and AuAl₂, and in an earlier test by 38 in VN."}, "notes": ["The spectrum is that of independent particles, without local fields or spin–orbit coupling. The free electrons' damping isn't calculated, but taken as 0.1 eV. The transitions between bands are smeared by 0.1 eV, and their lifetimes, which would smooth peaks and dips, are left out.", "A reflectance is a flat surface's at normal incidence, and the colour is that of its mirror reflection in daylight. They and ε are means over polarisations. The film is free-standing and has that mean ε, and the sunlight is AM1.5G. The sphere is far smaller than the wavelength, and a value for a range is a mean over photon energy.", "These are the figures of the magnetic order that is given, and can change much with that order. The plasma energy and colour can be far off if the moments are false.", "The lowest plasmon is taken as the first energy at which ε₁ rises through zero with an ε₂ under 2, or under 5 if that zero is sharp. The strongest peak of energy loss can lie far higher. Over 8 eV ε₁ often grazes zero, so the plasmon can be many eV wide, and another zero could have counted. Its energy hasn't been tested against measurement."], "caution": "The crystal's structure or ground state is in some doubt; see the notes after the results.", "values": {"unscreened_plasma_energy_of_free_electrons_eV": 3.07, "least_unscreened_plasma_energy_over_polarisations_eV": 2.99, "polarisation_of_plasmon_and_onset": "none, as they are those of the mean ε", "lowest_plasmon_eV": 11.84, "interband_onset_eV": null, "reflectance_percent": {"450 nm": 50, "550 nm": 53, "633 nm": 54, "650 nm": 54}, "permittivity_at_633_nm": {"ε1": -2.4, "ε2": 17}, "interband_ε2": {"0.5 eV": 56, "0.75 eV": 29, "1 eV": 23, "1.25 eV": 27, "1.5 eV": 23, "2 eV": 16, "3 eV": 11, "5 eV": 4.6}, "plasmonic_quality_−ε1/ε2_at_633_nm": 0.15, "colour_CIELAB": {"L*": 78, "a*": 0, "b*": 3, "C*": 3}, "sunlight_absorbed_by_an_opaque_piece_percent": 44, "daylight_through_a_10_nm_film_percent": 29, "width_of_hyperbolic_range_eV": 0.0, "absorption_of_a_small_sphere_in_water_um2_per_um3": {"400 to 700 nm": 20, "700 to 1350 nm": 6.2}, "mean_interband_ε2_from_800_to_2500_nm": 29}, "structure": {"cell": {"a": 3.671, "c": 11.553}, "sites": [["Y", "1a", 0, 0, 0], ["Y", "2g", 0, 0, 0.3532], ["Mg", "2h", 0.5, 0.5, 0.1734], ["Zn", "1d", 0.5, 0.5, 0.5]], "relaxed_in": "r²SCAN", "starting_structure": "a calculated one from the Alexandria database"}, "ground_state": {"method": "r²SCAN", "program": "dft", "energy_above_hull_meV_per_atom": 6, "magnetic_order": "ferromagnetic", "kind_of_order_is_decided_in_this_method": false}, "notes_on_the_results": {"notes": ["The free electrons' plasma energy is 3.07 eV (3.0 across c and 3.2 along c). The mean ε₁ first rises through zero at 0.98 eV, but with an ε₂ of 24 that is too damped to count as a plasmon. The lowest zero that is sharp, or has little loss, is the plasmon at 11.84 eV.", "Up to 8 eV, the mean ε₂ of the transitions between bands has a local peak of 6.0 at 5.9 eV. It is already over 1 at 0.3 eV, the lowest energy that is looked at, so no onset is given. A clear window, in which it stays under 1 just above the plasmon, is looked for only where the plasmon lies under 5 eV.", "The absorption of a small sphere of it in water has no strong, clear peak between 0.5 and 5 eV, but rises to 84 μm² per μm³ by 5 eV. The sphere's plasmon needs ε₁ near −3.5 and a small ε₂.", "From 1.15 eV to 1.32 eV, ε₁ is negative for one polarisation and positive for another, and that is the widest of several such stretches. But to count as hyperbolic it has to be larger in size than ε₂ in both, and no such range is 0.05 eV wide. Within that stretch it comes nearest at 1.28 eV, where ε is 1.1 + 28i across c and −1.0 + 24i along c.", "The remaining notes are on the crystal's structure and ground state.", "DFT often gives a metal weak moments that the real one lacks, so this one's may not be real."]}, "run_times": {"this_property": ["r²SCAN single point with independent-particle optics (6 atoms, 588 k-points, 147-point k-mesh for the optics, 93 bands, k·p interpolation between the k-points, spin-polarised): 87 s on 4 vCPUs (AMD EPYC)."]}}